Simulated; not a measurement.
{"formula": "Rb2W3O9(TeO3)", "space_group": "P31c", "property": "effective masses", "method": {"name": "r²SCAN without spin–orbit coupling or phonons, as the bare bands' conductivity masses, averaged over each edge's carriers at 300 K", "program": "The DFT code and BoltzTraP2 26.3.1"}, "notes": ["A carrier's mass is the harmonic mean over directions.", "The distance to the next band is the least at one k-point, among the states within 0.1 eV of the edge.", "Spin–orbit coupling on its heavy atoms can change the masses markedly.", "Values are capped at 50 mₑ. A heavier mass is only rough, and the interpolation's noise can make it far too light.", "Coordinates of k are in the reciprocal axes of the conventional cell.", "The remaining notes are on the crystal's structure and ground state.", "In a wide-gap oxide of Ti, V, Nb, Ta, Mo or W, the gap in r²SCAN is typically 0 to 15% below the measured edge of absorption, by our tests.", "With spin–orbit coupling a gap in r²SCAN is usually too narrow, so it needn't be nearer the real one than the gap without."], "caution": "Some of these results are doubtful; see the notes after them.", "values": {"electron_mass_mₑ": 3.8, "electron_masses_by_direction_mₑ": {"in the ab plane": 2.5, "along c": "over 50"}, "electron_density_of_states_mass_mₑ": 12, "effective_density_of_conduction_states_at_300_K_per_cm3": 1.1e+21, "conduction_bottom_at": "near k = (0.33, 0.33, 0.43)", "distance_to_the_next_conduction_band_eV": 0.0, "hole_mass_mₑ": 8.1, "hole_masses_by_direction_mₑ": {"in the ab plane": 8.8, "along c": 7.0}, "hole_density_of_states_mass_mₑ": 11, "effective_density_of_valence_states_at_300_K_per_cm3": 8.6e+20, "valence_top_at": "near k = (0.33, 0.33, 0.43)", "distance_to_the_next_valence_band_eV": 0.0}, "structure": {"cell": {"a": 7.315, "c": 12.216}, "sites": [["Rb", "2b", "1/3", "2/3", 0], ["Rb", "2b", "1/3", "2/3", 0.3826], ["W", "6c", 0.1452, 0.339, 0.7137], ["Te", "2a", 0, 0, 0.4549], ["O", "6c", 0.0881, 0.5487, 0.7534], ["O", "6c", 0.1273, 0.248, 0.2033], ["O", "6c", 0.1322, 0.2616, 0.8811], ["O", "6c", 0.1941, 0.3932, 0.5743]], "relaxed_in": "r²SCAN", "starting_structure": "a measured one from the Crystallography Open Database"}, "ground_state": {"method": "r²SCAN", "program": "dft", "energy_above_hull_meV_per_atom": 0, "magnetic_order": "none"}, "notes_on_the_results": {"notes": ["Electrons, whose edge lies at a point near k = (0.33, 0.33, 0.43): 2.51 mₑ in the ab plane and 530 along c, with a harmonic mean of 3.76. Their density-of-states mass, with all bands and valleys, is 12.3 mₑ. Two bands meet at the edge, to within 5 meV.", "HSE06 puts the conduction bottom at Γ, so the electrons' masses may differ from these.", "HSE06 puts the valence top at Γ, so the holes' masses may differ from these.", "The remaining notes are on the crystal's structure and ground state.", "The crystal's relaxation moved far from the starting structure.", "The ground state's band edges weren't searched for again with spin–orbit coupling, so its gap with that may be too wide."], "on_the_method": {"known_error": "We have no test on bands as narrow as its electrons' and holes', whose masses depend strongly on the functional, and whose real carriers often hop as small polarons."}}, "run_times": {"this_property": ["r²SCAN single point with band energies, 5 runs (36 atoms, 32 k-points): from 25 s (bands at 24 k-points) to 3.0 min (bands at 320 k-points) on 16 vCPUs (AMD EPYC), summing to 8.0 min.", "r²SCAN single point with band energies (36 atoms, 32 k-points, bands at 1 k-point): 25 s on 4 vCPUs (AMD EPYC).", "BoltzTraP2, band interpolation and Boltzmann transport (36 atoms, 10 bands, 195 irreducible k-points): 5 s on 4 vCPUs (AMD EPYC).", "Together these used 2.2 vCPU-hours."]}}